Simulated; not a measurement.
{"formula": "Rb2SnCl6", "space_group": "Fm-3m", "property": "Seebeck coefficient against doping and temperature", "of": {"carriers": "holes"}, "method": {"name": "Boltzmann equation at a constant relaxation time, on HSE06's bands with spin–orbit coupling, as our own script fitted them to its levels and r²SCAN's", "program": "The DFT code and BoltzTraP2 26.3.1", "known_error": "In our only tests with gaps over 1 eV in r²SCAN, on three oxides and TiCoSb, whose gaps reach 2.2 eV, it fell short of all 14 measured coefficients, typically by a third."}, "notes": ["BoltzTraP2 interpolated the bands from 51 k-points that symmetry leaves distinct, and misses further points near the edges by about 1 meV.", "Each mass is that of one parabolic band with as many holes and the same conductivity or Seebeck coefficient.", "While one sign of carrier conducts, the coefficient depends on how the relaxation time changes with energy, and not on its length. The second set of values has scattering in proportion to the density of states, which in doped crystals missed measurements by more, nearly always falling short, and sometimes had the wrong sign.", "Doping only moves the Fermi level in the static crystal's bands, which is crude at 10²¹ per cm³. Phonon drag and polarons are left out, and whether the crystal can be so doped or so heated isn't calculated.", "The remaining notes are on the crystal's structure and ground state.", "The gap of a halide in r²SCAN+rVV10 is typically 25 to 35% too narrow, by our tests."], "caution": "Some of these results are doubtful; see the notes after them.", "values": {"net_doping_per_cm3": [1e+18, 1e+19, 1e+20, 1e+21], "seebeck_coefficient_microvolt_per_K": {"300 K": [717, 519, 324, 138], "600 K": [787, 588, 390, 194], "900 K": [824, 625, 427, 230]}, "seebeck_coefficient_with_scattering_by_density_of_states_microvolt_per_K": {"300 K": [641, 444, 256, 108], "600 K": [744, 545, 348, 160], "900 K": [789, 590, 392, 198]}, "conductivity_over_relaxation_time_1e18_per_ohm_m_s": {"300 K": [0.014, 0.14, 1.4, 13], "600 K": [0.012, 0.12, 1.2, 11], "900 K": [0.0099, 0.099, 0.99, 9.4]}, "fermi_level_below_the_valence_band_top_eV": {"300 K": [-0.14, -0.08, -0.02, 0.06], "600 K": [-0.35, -0.23, -0.11, 0.02], "900 K": [-0.58, -0.4, -0.22, -0.03]}, "conductivity_mass_in_electron_masses": {"300 K": [2.0, 2.0, 2.0, 2.1], "600 K": [2.4, 2.4, 2.4, 2.5], "900 K": [2.8, 2.8, 2.9, 3.0]}, "seebeck_mass_in_electron_masses": {"300 K": [5.7, 5.7, 5.7, 5.4], "600 K": [4.8, 4.8, 4.8, 4.6], "900 K": [4.3, 4.3, 4.3, 4.1]}, "highest_power_factor_over_relaxation_time_1e10_W_per_m_K2_s": {"300 K": 26, "600 K": 42, "900 K": 50}, "doping_at_that_power_factor_per_cm3": {"300 K": 7e+20, "600 K": 1e+21, "900 K": 1e+21}, "seebeck_coefficient_at_that_power_factor_microvolt_per_K": {"300 K": 162, "600 K": 194, "900 K": 230}, "gap_of_these_bands_eV": 3.78}, "structure": {"cell": {"a": 10.018}, "sites": [["Rb", "8c", 0.25, 0.25, 0.25], ["Sn", "4a", 0, 0, 0], ["Cl", "24e", 0.2438, 0, 0]], "relaxed_in": "r²SCAN+rVV10", "starting_structure": "a measured one from the Crystallography Open Database"}, "ground_state": {"method": "r²SCAN+rVV10", "program": "dft", "energy_above_hull_meV_per_atom": 0, "magnetic_order": "none"}, "notes_on_the_results": {"notes": ["The bands are r²SCAN's, corrected by a fit to HSE06's own levels at 51 k-points. Near the edges the fit misses a point that is left out of it by about 6 meV, on average.", "The bands have a gap of 3.78 eV, against a gap of 2.94 eV in r²SCAN with spin–orbit coupling.", "Within 0.3 eV of their top, the valence bands have maxima at Γ (one valley, shared by 2 bands) and at Γ (one valley, 0.08 eV lower).", "The highest power factor is sought among the dopings of 10¹⁷ to 10²¹ per cm³ that give the coefficient the carriers' own sign, and leave the Fermi level within 0.5 eV of the gap. At 600 and 900 K it is still rising at one of those limits."]}, "run_times": {"this_property": ["r²SCAN single point, 2 runs (9 atoms): 7 s (6×6×6 k-mesh) and 8 s (4×4×4 k-mesh) on 4 vCPUs (AMD EPYC).", "r²SCAN single point with band energies, 2 runs (9 atoms, 4×4×4 k-mesh): 6 s (bands at 2 k-points) and 9 s (bands at 20 k-points) on 4 vCPUs (AMD EPYC).", "r²SCAN+SOC single point with band energies, 2 runs (9 atoms, 4×4×4 k-mesh): 7 s (bands at 16 k-points) and 14 s (bands at 62 k-points) on 16 vCPUs (AMD EPYC).", "r²SCAN+SOC single point with band energies, 2 runs (9 atoms, 4×4×4 k-mesh): 12 s (bands at 3 k-points) and 14 s (bands at 7 k-points) on 4 vCPUs (AMD EPYC).", "Gaussian-process model of a hybrid's correction to the bands, 3 runs: 1 to 2 s each on 4 vCPUs (AMD EPYC), summing to 4 s.", "HSE06+SOC single point with band energies, 2 runs (9 atoms, 16 k-points, light settings): 65 s (bands at 20 k-points) and 70 s (bands at 28 k-points) on 16 vCPUs (AMD EPYC).", "BoltzTraP2, band interpolation and Boltzmann transport (9 atoms, 12 bands, 51 irreducible k-points): 5 s on 4 vCPUs (Intel Xeon).", "BoltzTraP2, band interpolation and search for valleys (9 atoms, 12 bands, 51 irreducible k-points): 2 s on 4 vCPUs (Intel Xeon).", "Together these used 46 vCPU-minutes."]}}